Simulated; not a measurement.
{"formula": "ScVO4", "space_group": "I4_1/amd", "property": "core-level shift in X-ray photoemission", "of": {"line": "Sc 2p", "reference": "scandium, in space group 194"}, "method": {"name": "r²SCAN without spin–orbit coupling, with a core electron taken out of one atom in a supercell of 48 atoms, and the valence electrons relaxed (ΔSCF). Our own script subtracts the reference crystal's result", "program": "VASP 6.6.1, with our DFT code and pydefect 0.10.1 for a charged supercell's images", "known_error": "In our tests on 16 lines of oxides with a gap, 11 shifts were 0.4 to 1.5 eV above the measured ones, by 1.1 on average, and the others, which were Ti's and those of the narrow-gap Bi₂O₂Se, were up to 0.8 below them."}, "notes": ["The hole leaves the supercell charged. The screening part includes a correction of +0.54 eV for its periodic images, with the electrons' permittivity of 4.4 to 5.2 that our DFT code gives in r²SCAN.", "Counted from the valence band's top, as the known error's measurements of such crystals are too, a shift tells as much of that top as of the atom's charge. Counted from the Fermi level, as most spectra are, the line would lie higher by up to that top's real distance from the conduction band. The top is r²SCAN's, whose error differs between kinds of state, so a small shift between two crystals with unlike tops may be the functional's.", "A positive shift is a higher binding energy than the reference's. The initial-state part is from the level's depth in the ground state, and the screening part is positive where the hole is screened less well than in the reference. Satellites, vibrations and surfaces are left out.", "The level's depth is from the crystal's own cell, and the screening part from two runs of the supercell with the same settings, with the hole and without. There the hole's atom is a species of its own, and the others may have softer PAW files.", "The reference was calculated at its measured structure.", "The remaining notes are on the crystal's structure and ground state.", "In our tests on thirteen oxides of pentavalent V, the gap in r²SCAN was from 13% narrower than the measured one to 30% wider, and more often wider."], "values": {"binding_energy_from_the_valence_band_top_eV": 399.19, "binding_energy_shift_eV": 0.89, "initial_state_part_eV": -1.57, "screening_part_eV": 2.46, "counted_from": "the valence band's top", "reference_counted_from": "the Fermi level"}, "structure": {"origin_choice": 2, "cell": {"a": 6.781, "c": 6.116}, "sites": [["Sc", "4a", 0, 0.75, 0.125], ["V", "4b", 0, 0.25, 0.375], ["O", "16h", 0, 0.0571, 0.197]], "relaxed_in": "r²SCAN", "starting_structure": "a measured one from the Crystallography Open Database"}, "ground_state": {"method": "r²SCAN", "program": "our DFT code", "energy_above_hull_meV_per_atom": 0, "magnetic_order": "none"}, "run_times": {"this_property": ["Our DFT code, r²SCAN DFPT permittivity and Born charges with their ground state (12 atoms, 4×4×4 k-mesh, 4×4×4 k-mesh for the density and further k-points of its own for the field's response): 17 s on 4 vCPUs (AMD EPYC).", "pydefect, image-charge correction: 2 s on 4 vCPUs (AMD EPYC).", "Its runs, timed or not, include those on its reference."]}}